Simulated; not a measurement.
{"formula": "Rh2PdIn3", "space_group": "P-3m1", "property": "plasma frequency and Fermi velocity", "method": {"name": "r²SCAN", "program": "The DFT code and BoltzTraP2 26.3.1", "known_error": "In our tests on 28 metals, its plasma frequencies missed the measured ones by 13% in the median and were mostly too high, most of all in the magnets Fe and FeSn, at 1.7 and 2.6 times the measured."}, "notes": ["BoltzTraP2 interpolated the bands from 119 irreducible k-points. The sums over the Fermi surface are at 300 K, without spin–orbit coupling. The plasma frequency is Drude's, unscreened. All electrons are taken to have one mean free path λ, which isn't calculated. Correlations that make electrons heavier are left out."], "caution": "The crystal's structure or ground state is in some doubt; see the notes after the results.", "values": {"plasma_frequency_eV": 4.6, "rms_fermi_velocity_1e5_m_per_s": 5.44, "resistivity_times_mean_free_path_1e-16_ohm_m2": 14.9, "lowest_plasma_frequency_eV": 4.14, "highest_plasma_frequency_eV": 4.81, "resistivity_times_mean_free_path_along_best_axis_1e-16_ohm_m2": 13.2, "resistivity_times_mean_free_path_along_worst_axis_1e-16_ohm_m2": 20.1}, "structure": {"cell": {"a": 4.557, "c": 11.195}, "sites": [["Rh", "1a", 0, 0, 0], ["Rh", "1b", 0, 0, 0.5], ["Rh", "2d", "1/3", "2/3", 0.165], ["Pd", "2d", "1/3", "2/3", 0.6697], ["In", "2c", 0, 0, 0.2484], ["In", "2d", "1/3", "2/3", 0.417], ["In", "2d", "1/3", "2/3", 0.9186]], "relaxed_in": "r²SCAN", "starting_structure": "a calculated one from the Alexandria database"}, "ground_state": {"method": "r²SCAN", "program": "dft", "energy_above_hull_meV_per_atom": 24, "magnetic_order": "none"}, "notes_on_the_results": {"notes": ["The plasma frequency is 4.81 eV in the ab plane and 4.14 along c, with a root mean square of 4.60. On their own k-mesh, these sums have 0.46 states per eV and atom at the Fermi level.", "The resistivity times λ is 13.2 × 10⁻¹⁶ Ω m² in the ab plane and 20.1 along c, with a harmonic mean of 14.9.", "The remaining notes are on the crystal's structure and ground state.", "Another structure of this formula, one from Alexandria in space group P4/mmm, lies 14 meV per atom below the crystal."]}, "run_times": {"this_property": ["r²SCAN single point with band energies (12 atoms, 243 k-points, bands at 54 k-points): 34 s on 4 vCPUs (Intel Xeon).", "r²SCAN single point with band energies, 2 runs (12 atoms, 243 k-points): 13 s (bands at 119 k-points) and 31 s (bands at 320 k-points) on 16 vCPUs (Intel Xeon).", "BoltzTraP2, band interpolation and Boltzmann transport, 2 runs (12 atoms, 8 bands): 17 s (54 irreducible k-points) and 19 s (119 irreducible k-points) on 4 vCPUs (AMD EPYC).", "Together these used 16 vCPU-minutes."]}}